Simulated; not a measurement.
{"formula": "La4S3", "space_group": "R-3m", "property": "relaxed structure and formation energy", "method": {"name": "r²SCAN+rVV10", "program": "dft", "known_error": "On layered crystals in our tests, it missed measured formation enthalpies by 0.08 eV per atom and volumes by 1.9% on average. Its competing phases and elements may have used any of our builds. Put on one zero, their energies agreed within 0.13 meV per atom in nine of ten, but about one magnetic run in fifty ended in another state."}, "notes": ["A learned potential took the relaxation's first steps, and DFT finished it. No distortion of lower symmetry was looked for, except any that an order of spins or orbitals brings, so the crystal may be unstable against one.", "The hull is built from a list of measured and predicted phases of these elements, in the same method. Most of those were relaxed by a learned potential and then loosely by DFT, which in a few left the potential's cell as it was.", "The states at the Fermi level are averaged over about 0.1 eV.", "A label such as La1 counts that element's sites, in the structure's order.", "The formation energy is relative to double hcp La and orthorhombic S₈.", "Our list of phases has no other structure of this formula, so none was compared."], "caution": "Some of these results are doubtful; see the notes after them.", "structure": {"cell": {"a": 4.116, "c": 40.721}, "sites": [["La", "6c", 0, 0, 0.1249], ["La", "6c", 0, 0, 0.376], ["S", "3a", 0, 0, 0], ["S", "6c", 0, 0, 0.2495]], "relaxed_in": "r²SCAN+rVV10", "before_relaxation": {"source": "a calculated one from the Alexandria database", "space_group": "R-3m", "cell": {"a": 4.122, "c": 40.709}, "sites": [["La", "6c", 0, 0, 0.1249], ["La", "6c", 0, 0, 0.3767], ["S", "3a", 0, 0, 0], ["S", "6c", 0, 0, 0.2492]]}}, "values": {"formation_energy_eV_per_atom": -2.046, "energy_above_hull_meV_per_atom": 68, "cohesive_energy_eV_per_atom": 5.78, "band_gap_eV": 0.0, "states_at_fermi_level_per_eV_per_atom": 0.46, "unenhanced_sommerfeld_coefficient_mJ_per_K2_per_mol_of_atoms": 1.08, "density_g_per_cm3": 5.43, "volume_Å3_per_atom": 28.45, "magnetic_order": "antiferromagnetic", "kind_of_order_is_decided_in_this_method": true, "net_moment_μB_per_formula_unit": 0.0, "dimensions_of_bonding": 2, "is_polar": false, "nearest_neighbours_Å": {"La–S": 2.91}, "neighbours": {"La1": "3 S at 2.91 Å [LaS₃, with angles of 90°]", "La2": "6 S (3 at 2.91 and 3 at 2.94 Å) [LaS₆ octahedron]", "S1": "6 La at 2.94 Å", "S2": "6 La at 2.91 Å"}, "lowest_mixture_of_other_formulas": [{"formula": "LaS", "space_group": "Fm-3m", "share_of_atoms": 0.857, "formation_energy_eV_per_atom": -2.466, "structure_is_from": "the Materials Project"}, {"formula": "La", "share_of_atoms": 0.143}], "energy_above_that_mixture_meV_per_atom": 68}, "notes_on_the_results": {"notes": ["Through its 3 S, La1 shares edges with 3 La, and corners with 9 La (La–S–La 90 to 180°). Through its 6 S, La2 shares edges with 12 La, and corners with 6 La (La–S–La 180°).", "The strongest bonds, judged by their lengths, form layers, and the shortest contact between those is La–La at 4.15 Å.", "Only some starts reach its moments, and DFT often gives such a metal moments that the real one lacks, so this one's may not be real."]}, "run_times": {"relaxation_and_ground_state": ["The learned potential PET-MAD, first guess at the structure, which DFT may not use (7 atoms): 10 s on 4 vCPUs (Intel Xeon).", "r²SCAN+rVV10 single point, 8 runs (7 atoms): from 7 s (196 k-points, light settings) to 26 s (196 k-points, spin-polarised, light settings) on 4 vCPUs (AMD EPYC), summing to 2.3 min.", "r²SCAN+rVV10 single point, 4 runs (spin-polarised): from 13 s to 22 s (both of those: 14 atoms, 100 k-points, light settings) on 16 vCPUs (AMD EPYC), summing to 70 s.", "r²SCAN+rVV10 relaxation, 4 runs (7 atoms): from 12 s (432 k-points, 5 steps) to 21 s (196 k-points, spin-polarised, 5 steps) on 16 vCPUs (AMD EPYC), summing to 66 s.", "r²SCAN+rVV10 single point with band energies (7 atoms, 432 k-points, bands at 111 k-points, spin-polarised): 31 s on 16 vCPUs (AMD EPYC).", "Together these used 55 vCPU-minutes."]}}